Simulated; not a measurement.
{"material": "amorphous Ge₄₄Ga₂₀Se₃₆", "nominal_atomic_percent": {"Ga": 20.0, "Ge": 44.0, "Se": 36.0}, "how_its_cells_were_made": "A learned potential (a NEP) cooled 6 melts of about 100 atoms (starting temperature 1200 K) at 0.7 K/ps, under 0.3 GPa, and another, PET-MAD, annealed them. VASP, in r²SCAN+rVV10 without spin, then relaxed each glass's atoms and volume at 0 K. The melts were cooled under a load, which was chosen to bring six trial glasses near their measured densities. So fast a quench leaves more disorder than a real glass has, and the composition may really crystallise or unmix.", "cell": "Number 2 of 6. One cell's values scatter about the glass's.", "atoms_in_the_cell": {"Ga": 20, "Ge": 44, "Se": 36}, "structure": {"method": "A learned potential's quench, last relaxed in r²SCAN+rVV10 by our DFT code.", "cubic_cell_side_angstrom": 13.631, "positions_angstrom": {"Ga": [[12.86, 9.84, 6.64], [12.3, 12.47, 0.49], [6.01, 9.42, 8.34], [1.33, 4.9, 8.03], [8.03, 1.17, 11.14], [4.34, 0.51, 4.66], [7.39, 9.99, 2.65], [11.66, 13.54, 9.92], [4.91, 1.56, 13.26], [13.44, 9.87, 12.34], [13.54, 9.66, 2.82], [1.24, 12.25, 8.98], [8.84, 8.88, 6.27], [5.62, 4.22, 10.01], [3.61, 10.33, 11.3], [6.35, 11.76, 5.73], [8.4, 3.27, 7.71], [3.21, 7.33, 8.99], [1.11, 1.49, 11.75], [6.99, 11.66, 13.13]], "Ge": [[3.58, 4.96, 0.11], [3.56, 3.32, 1.96], [11.71, 6.37, 5.63], [3.17, 11.21, 7.9], [12.29, 7.87, 1.75], [13.15, 2.12, 2.07], [9.4, 1.06, 3.03], [8.66, 5.57, 12.59], [3.31, 4.48, 4.06], [11.7, 0.23, 2.34], [5.72, 8.2, 12.7], [7.43, 5.82, 10.46], [7.2, 5.52, 4.77], [11.28, 3.89, 5.21], [13.48, 3.14, 4.33], [8.86, 5.55, 2.95], [1.9, 1.55, 1.81], [4.95, 6.85, 1.18], [9.03, 11.17, 11.72], [3.62, 8.89, 7.17], [11.88, 2.1, 8.9], [11.19, 10.82, 12.81], [12.51, 13.14, 4.53], [10.43, 9.08, 0.7], [13.46, 5.73, 1.56], [10.15, 3.5, 3.03], [7.38, 6.09, 1.03], [10.5, 2.29, 6.89], [4.96, 7.97, 5.26], [0.57, 2.53, 8.18], [6.85, 8.24, 10.4], [0.57, 6.32, 5.93], [5.08, 6.06, 3.65], [0.99, 5.21, 3.79], [1.35, 8.64, 6.06], [1.22, 5.49, 13.14], [11.58, 4.22, 10.33], [1.16, 1.81, 5.91], [10.45, 3.83, 12.6], [10.03, 7.62, 12.41], [10.67, 7.15, 3.47], [1.17, 12.97, 5.56], [11.78, 3.95, 1.16], [0.45, 7.46, 11.73]], "Se": [[12.02, 10.77, 4.49], [2.02, 1.02, 9.5], [4.93, 11.36, 9.62], [4.18, 3.43, 11.85], [7.98, 10.89, 7.32], [10.27, 0.28, 5.49], [3.51, 2.59, 5.73], [9.16, 9.06, 10.48], [7.0, 7.27, 6.59], [6.8, 2.15, 9.22], [12.65, 11.92, 8.13], [0.63, 10.99, 0.87], [6.7, 0.15, 4.54], [6.94, 3.45, 5.8], [9.31, 9.2, 3.97], [7.67, 8.57, 0.75], [2.49, 13.24, 3.33], [2.65, 0.45, 13.39], [4.85, 10.45, 13.39], [3.94, 5.11, 8.32], [5.67, 2.21, 1.76], [9.23, 5.24, 8.92], [11.8, 6.85, 11.04], [3.44, 7.92, 11.3], [0.48, 3.84, 11.54], [2.01, 9.29, 3.86], [4.49, 12.89, 6.83], [6.05, 13.6, 11.9], [5.44, 10.11, 4.09], [12.62, 0.43, 12.17], [9.07, 1.91, 13.12], [7.75, 12.13, 1.68], [10.98, 8.13, 7.26], [0.76, 7.05, 9.23], [1.48, 11.42, 11.27], [9.24, 12.95, 9.99]]}}, "density": {"method": "The volume that VASP's r²SCAN+rVV10 gave after the learned potential's quench.", "known_error": "It was about 4% under the measured density in 32 chalcogenide glasses and films.", "g_per_cm3": 4.87}, "thermal_conductivity": {"method": "Calculated by the harmonic theory of Allen and Feldman, in r²SCAN+rVV10 without spin, by our plane-wave PAW DFT code. That relaxed the cell's atoms again at its volume, to 0.003 eV/Å, and found its force constants by perturbation theory, at 420 eV and Γ. They were interpolated to 4×4×4 wavevectors. The long-ranged forces of the Born charges are left out in this cell, where the filled and empty levels at that k-point, which may be a defect's, lie within 0.5 eV, and the levels there are smeared by 0.05 eV. A mode's diffusivity sums its couplings to the others by the heat flux, and we gave that sum's delta function a Gaussian's standard deviation of 0.52 meV, which is four spacings of the lower half of the modes. The modes have Bose–Einstein statistics, and the structure is frozen at every temperature. Anharmonicity, the long free paths of sound waves, any electrons' heat and a film's interfaces are left out.", "known_error": "It usually reads low, and it failed its check on changes. For about 35 chalcogenide glasses and films at room temperature, it gave a median of about 0.75 of the measured value, and 0.6 to 1.15 for eight in ten. Most bulk selenides read about 0.7, as did Ge₂Sb₂Te₅, the best-measured film, while one laboratory's films and two Te-rich glasses mostly read high. It followed the changes among bulk Ge–Ga–Se glasses, but among like tellurides it did worse than assuming none. Other temperatures are unchecked, and many such glasses soften or crystallise below 600 K.", "at_300_k_w_per_m_k": 0.266, "along_x_y_and_z_at_300_k_w_per_m_k": [0.26, 0.27, 0.267], "by_temperature_w_per_m_k": {"100 K": 0.225, "150 K": 0.248, "200 K": 0.258, "250 K": 0.263, "300 K": 0.266, "400 K": 0.269, "500 K": 0.27, "600 K": 0.271}}, "run_times": ["r²SCAN+rVV10 relaxation, perturbation theory and Allen–Feldman sums in our DFT code (100 atoms): 2,750 s on 16 vCPUs (AMD EPYC)."]}